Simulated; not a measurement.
{"material": "ZrIr₂ on GaN(10-10)", "family": "contacts to nitride semiconductors", "design": {"semiconductor": "GaN", "face": "(10-10)", "contact": "ZrIr2"}, "name": "ZrIr₂ on GaN(10-10)", "semiconductor": "GaN", "semiconductor_face": "(10-10)", "contact": "ZrIr2", "contact_structure": "relaxed from COD 1522490", "contact_space_group": "Fd-3m", "spin": "none, so any magnetic order is left out", "terminating_element": null, "segregated_element": null, "method": "Periodic cells of alternating semiconductor and contact, each with two interfaces and its own orientation of the contact, which takes the strain. The learned potential PET-MAD chose each cell's endings and arrangement. Our DFT code then relaxed all but the semiconductor's middle in r²SCAN (PAW, 480 eV). A barrier joins r²SCAN's Fermi level to the bulk's HSE06 band edges through the electrostatic potential in that middle, with spin–orbit coupling in the valence edge. It and the interface energy are means of the cell's two interfaces. The interface energy is against the bulk semiconductor and the strained contact, whose strain energy is the learned potential's, at the chemical potentials given, which are in the middle of any range that is left free, and against the pure element for any added atoms. That with no reservoir has each cell at the potentials that favour it least, of those that the two crystals allow. A relaxation has settled once its forces are under 0.12 eV/Å and the next step promises under 0.03 eV, or once they are under 0.35 eV/Å and two steps have gained under 0.03 eV.", "check_against_measurements": {"summary": "This method failed its comparison with measurements on such contacts. Against published electron barriers of 13 contacts on GaN and AlN, it was 1.16 eV off (root mean square), though studies of n-type and p-type layers differ by more than that among themselves. Within one study, the difference between two contacts was 1.00 eV off, which is worse than the 0.42 eV of predicting none. AlGaN₂, BN, most compounds and interface energies are unchecked. That comparison came before the search was made to favour stoichiometric faces, and a rerun of most of its cases was still worse than predicting none. The calculated gaps of GaN and AlN are 3.15 and 5.61 eV, against a measured 3.43 (Liu et al., MRS Proceedings) and 6.02 (Physical Review B 82, 075208, 2010). So these values are this method's, and aren't known to be a real contact's.", "properties": {}}, "notes": ["every interface is clean and at 0 K; the search lets the outer 3 to 4 Å of each crystal mix, which for a reactive metal can take up most or all of the contact, as that may be only 11 Å thick", "the search is short and can miss the lowest arrangement, and the barriers have no image lowering or band bending", "the k-mesh is shifted to leave out the zone's centre, so states at a band's very edge aren't sampled; a negative barrier means that the Fermi level lies in the band, and its size is rough", "VASP supplied the band edges' small steps from the k-mesh to the true extrema, and the spin–orbit shift", "in choosing the cells, any more or less N than a stoichiometric face has was priced at whichever end of the semiconductor's range of chemical potentials favours it least"], "caution": "Some of these results are doubtful; see the notes after them.", "electron_barrier_eV": 1.0, "hole_barrier_eV": 2.15, "hse06_band_gap_eV": 3.15, "interface_energy_J_per_m2": 1.22, "interface_energy_with_no_reservoir_J_per_m2": 1.76, "values_are": "means over the cells", "cells_without_a_result": 0, "barrier_standard_error_eV": 0.27, "barrier_standard_error_is": "from the 0.27 eV by which such a contact's cells usually scatter", "chemical_potentials_against_the_elements_eV": {"Ga": -0.65, "N": -0.65, "Zr": -1.12, "Ir": -0.56}, "cells": [{"contact_face": "(111)", "contact_strains_percent": [5.8, -0.5], "area_angstrom2": 49.7, "formula": "Ga48Ir26N48Zr16", "electron_barrier_eV": 1.0, "hole_barrier_eV": 2.15, "interface_energy_J_per_m2": 1.22, "k_mesh": [6, 4, 1], "largest_force_eV_per_angstrom": 0.1, "relaxation_settled": true, "thickest_mixed_layer_angstrom": 2.2, "contact_atoms": 42, "contact_atoms_over_3.6_angstrom_from_the_semiconductors": 27, "structure_from_the_learned_potential": {"lattice_angstrom": [[0.0, 5.194, 0.0], [-9.565, 0.0, 0.0], [1.74, 0.622, 37.191]], "species": ["Ir", "Ir", "Ir", "Ir", "Ir", "Ir", "Zr", "Ga", "Zr", "Ir", "Ir", "Zr", "Zr", "N", "Ga", "Ga", "N", "N", "Ga", "N", "N", "Ga", "Ga", "N", "N", "Ga", "Ga", "N", "N", "Ga", "N", "N", "Ga", "N", "Ga", "Ga", "Ga", "N", "Ga", "N", "Ga", "N", "Ga", "N", "Ga", "N", "Ga", "N", "Ga", "N", "Ga", "N", "Ga", "N", "Ga", "N", "Ga", "N", "Ga", "N", "Ga", "N", "Ga", "N", "Ga", "N", "Ga", "N", "Ga", "N", "Ga", "N", "Ga", "N", "Ga", "N", "Ga", "N", "Ga", "N", "Ga", "N", "Ga", "N", "Ga", "Ga", "N", "Ga", "N", "N", "Ga", "N", "N", "Ga", "N", "Ga", "N", "Ga", "N", "Ga", "Ga", "N", "N", "N", "Ga", "Ga", "Ga", "N", "Zr", "Zr", "Ir", "Ir", "Zr", "Zr", "Ir", "Ir", "Ir", "Ir", "Ir", "Ir", "Zr", "Zr", "Ir", "Ir", "Zr", "Zr", "Ir", "Ir", "Ir", "Ir", "Ir", "Ir", "Zr", "Zr", "Ir", "Ir", "Zr", "Zr"], "cartesian_positions_angstrom": [[-5.034, 0.265, -14.648], [-0.211, 2.909, -14.658], [-7.569, 1.31, -14.568], [-2.378, 1.406, -14.665], [-2.753, 3.962, -14.171], [-7.212, 3.955, -14.149], [-0.315, 0.109, -13.288], [-3.521, 0.631, -12.561], [-4.991, 3.164, -12.367], [-6.303, 0.599, -12.3], [-1.468, 2.441, -12.228], [-8.243, 2.62, -12.059], [-1.577, 0.084, -10.34], [-4.807, 3.273, -10.203], [-7.83, 0.056, -10.228], [-4.918, 5.26, -10.17], [-1.589, 3.141, -10.185], [-7.97, 3.276, -10.062], [-3.241, 2.62, -9.269], [-3.26, 0.648, -9.229], [-9.493, 0.649, -9.212], [-6.362, 2.613, -9.194], [-9.553, 2.613, -9.171], [-6.384, 0.674, -9.067], [-3.196, 3.23, -7.412], [-3.207, 5.189, -7.364], [-9.543, 5.19, -7.346], [-6.369, 3.239, -7.348], [-0.005, 3.236, -7.354], [-6.378, 5.186, -7.285], [-1.599, 0.635, -6.47], [-4.767, 0.639, -6.417], [-1.609, 2.596, -6.451], [-7.982, 0.64, -6.411], [-4.776, 2.594, -6.437], [-7.964, 2.594, -6.43], [-4.778, -0.002, -4.581], [-4.78, 3.238, -4.604], [-1.595, 0.003, -4.604], [-1.598, 3.236, -4.616], [-7.974, -0.002, -4.577], [-7.972, 3.238, -4.6], [-6.377, 2.599, -3.682], [-6.377, 0.642, -3.682], [-3.188, 2.599, -3.682], [-3.188, 0.642, -3.682], [0.0, 2.599, -3.682], [0.0, 0.642, -3.682], [-3.188, 0.002, -1.841], [-3.188, 3.239, -1.841], [0.0, 0.002, -1.841], [0.0, 3.239, -1.841], [-6.377, 0.002, -1.841], [-6.377, 3.239, -1.841], [-4.783, 2.599, -0.92], [-4.783, 0.642, -0.92], [-1.594, 2.599, -0.92], [-1.594, 0.642, -0.92], [-7.971, 2.599, -0.92], [-7.971, 0.642, -0.92], [-1.594, 0.002, 0.92], [-1.594, 3.239, 0.92], [-7.971, 0.002, 0.92], [-7.971, 3.239, 0.92], [-4.783, 0.002, 0.92], [-4.783, 3.239, 0.92], [-3.188, 2.599, 1.841], [-3.188, 0.642, 1.841], [0.0, 2.599, 1.841], [0.0, 0.642, 1.841], [-6.377, 2.599, 1.841], [-6.377, 0.642, 1.841], [0.0, 0.002, 3.682], [0.0, 3.239, 3.682], [-6.377, 0.002, 3.682], [-6.377, 3.239, 3.682], [-3.188, 0.002, 3.682], [-3.188, 3.239, 3.682], [-1.605, 2.599, 4.591], [-1.598, 0.643, 4.603], [-7.968, 2.594, 4.57], [-7.976, 0.643, 4.592], [-4.773, 2.602, 4.609], [-4.775, 0.642, 4.61], [-1.596, 5.197, 6.43], [-7.986, 5.193, 6.422], [-7.963, 3.24, 6.402], [-4.765, 5.201, 6.441], [-1.632, 3.242, 6.445], [-4.751, 3.241, 6.485], [-0.001, 2.584, 7.258], [-6.376, 0.642, 7.303], [-0.022, 0.641, 7.352], [-6.385, 2.587, 7.318], [-3.167, 0.649, 7.404], [-3.175, 2.61, 7.44], [-0.009, 3.272, 9.031], [-6.384, 5.189, 9.121], [-6.4, 3.255, 9.152], [-0.035, 5.203, 9.213], [-3.14, 5.241, 9.234], [-3.149, 3.25, 9.472], [-7.962, 0.715, 9.949], [-4.801, 0.61, 9.988], [-4.928, 2.527, 10.156], [-8.02, 2.742, 10.069], [-1.344, 2.549, 10.188], [-1.593, 0.58, 10.323], [-7.852, 0.709, 12.023], [-3.152, 3.781, 11.924], [-4.974, 0.691, 12.093], [-9.255, 3.238, 12.218], [-1.421, 1.026, 12.661], [-6.209, 3.39, 12.98], [-1.517, 3.728, 14.185], [-6.263, 1.106, 14.445], [-4.11, 4.712, 14.417], [-8.985, 2.005, 14.524], [-3.71, 2.095, 13.981], [-8.481, 4.584, 14.41], [-1.611, 0.842, 15.838], [-6.386, 3.48, 16.072], [-7.801, 0.843, 16.525], [-3.107, 3.149, 16.336], [-9.576, 3.429, 16.962], [-4.669, 0.876, 16.95], [-0.003, 1.077, 18.494], [-4.75, 3.678, 18.414], [-7.446, 4.532, 18.606], [-2.528, 2.154, 18.759], [-6.892, 1.981, 18.677], [-2.219, 4.753, 18.243], [-0.128, 3.402, 20.118], [-4.73, 0.866, 20.119], [-6.09, 3.608, 20.665], [-1.531, 0.497, 20.61], [-7.901, 0.784, 20.963], [-3.211, 3.425, 21.334]]}, "structure_relaxed_in_r2scan": {"lattice_angstrom": [[0.0, 5.194, 0.0], [-9.565, 0.0, 0.0], [1.776, 0.587, 37.198]], "species": ["Ir", "Ir", "Ir", "Ir", "Ir", "Ir", "Zr", "Ga", "Zr", "Ir", "Ir", "Zr", "Zr", "N", "Ga", "Ga", "N", "N", "Ga", "N", "N", "Ga", "Ga", "N", "N", "Ga", "Ga", "N", "N", "Ga", "N", "N", "Ga", "N", "Ga", "Ga", "Ga", "N", "Ga", "N", "Ga", "N", "Ga", "N", "Ga", "N", "Ga", "N", "Ga", "N", "Ga", "N", "Ga", "N", "Ga", "N", "Ga", "N", "Ga", "N", "Ga", "N", "Ga", "N", "Ga", "N", "Ga", "N", "Ga", "N", "Ga", "N", "Ga", "N", "Ga", "N", "Ga", "N", "Ga", "N", "Ga", "N", "Ga", "N", "Ga", "Ga", "N", "Ga", "N", "N", "Ga", "N", "N", "Ga", "N", "Ga", "N", "Ga", "N", "Ga", "Ga", "N", "N", "N", "Ga", "Ga", "Ga", "N", "Zr", "Zr", "Ir", "Ir", "Zr", "Zr", "Ir", "Ir", "Ir", "Ir", "Ir", "Ir", "Zr", "Zr", "Ir", "Ir", "Zr", "Zr", "Ir", "Ir", "Ir", "Ir", "Ir", "Ir", "Zr", "Zr", "Ir", "Ir", "Zr", "Zr"], "cartesian_positions_angstrom": [[-5.043, 0.37, -14.61], [-0.238, 2.981, -14.698], [-7.638, 1.329, -14.584], [-2.408, 1.466, -14.643], [-2.799, 4.025, -14.15], [-7.19, 3.974, -14.232], [-0.335, 0.149, -13.294], [-3.51, 0.642, -12.518], [-4.949, 3.161, -12.398], [-6.378, 0.624, -12.328], [-1.433, 2.485, -12.219], [-8.199, 2.688, -12.082], [-1.567, 0.042, -10.324], [-4.8, 3.271, -10.217], [-7.83, 0.075, -10.248], [-4.926, 5.264, -10.206], [-1.582, 3.146, -10.147], [-7.972, 3.284, -10.063], [-3.244, 2.607, -9.262], [-3.256, 0.639, -9.231], [-9.492, 0.638, -9.203], [-6.362, 2.618, -9.208], [-9.541, 2.604, -9.167], [-6.375, 0.682, -9.073], [-3.196, 3.23, -7.4], [-3.209, 5.187, -7.37], [-9.541, 5.184, -7.348], [-6.366, 3.242, -7.347], [0.0, 3.233, -7.339], [-6.373, 5.19, -7.3], [-1.598, 0.634, -6.468], [-4.766, 0.641, -6.414], [-1.607, 2.592, -6.451], [-7.977, 0.641, -6.41], [-4.778, 2.594, -6.44], [-7.96, 2.593, -6.431], [-4.778, -0.002, -4.586], [-4.78, 3.238, -4.601], [-1.596, 0.001, -4.609], [-1.598, 3.236, -4.611], [-7.973, -0.003, -4.582], [-7.97, 3.238, -4.596], [-6.377, 2.599, -3.682], [-6.377, 0.642, -3.682], [-3.188, 2.599, -3.682], [-3.188, 0.642, -3.682], [0.0, 2.599, -3.682], [0.0, 0.642, -3.682], [-3.188, 0.002, -1.841], [-3.188, 3.239, -1.841], [0.0, 0.002, -1.841], [0.0, 3.239, -1.841], [-6.377, 0.002, -1.841], [-6.377, 3.239, -1.841], [-4.783, 2.599, -0.92], [-4.783, 0.642, -0.92], [-1.594, 2.599, -0.92], [-1.594, 0.642, -0.92], [-7.971, 2.599, -0.92], [-7.971, 0.642, -0.92], [-1.594, 0.002, 0.92], [-1.594, 3.239, 0.92], [-7.971, 0.002, 0.92], [-7.971, 3.239, 0.92], [-4.783, 0.002, 0.92], [-4.783, 3.239, 0.92], [-3.188, 2.599, 1.841], [-3.188, 0.642, 1.841], [0.0, 2.599, 1.841], [0.0, 0.642, 1.841], [-6.377, 2.599, 1.841], [-6.377, 0.642, 1.841], [0.0, 0.002, 3.682], [0.0, 3.239, 3.682], [-6.377, 0.002, 3.682], [-6.377, 3.239, 3.682], [-3.188, 0.002, 3.682], [-3.188, 3.239, 3.682], [-1.607, 2.598, 4.597], [-1.597, 0.643, 4.6], [-7.969, 2.593, 4.571], [-7.976, 0.644, 4.585], [-4.772, 2.602, 4.617], [-4.774, 0.643, 4.609], [-1.599, 5.199, 6.435], [-7.987, 5.195, 6.42], [-7.967, 3.245, 6.389], [-4.764, 5.202, 6.45], [-1.639, 3.246, 6.441], [-4.752, 3.242, 6.484], [-0.004, 2.593, 7.26], [-6.381, 0.647, 7.291], [-0.022, 0.65, 7.345], [-6.393, 2.59, 7.319], [-3.164, 0.653, 7.408], [-3.178, 2.613, 7.46], [-0.006, 3.284, 9.021], [-6.389, 5.188, 9.118], [-6.421, 3.258, 9.134], [-0.035, 5.212, 9.214], [-3.142, 5.246, 9.254], [-3.155, 3.252, 9.458], [-7.963, 0.708, 9.969], [-4.809, 0.631, 9.971], [-4.958, 2.541, 10.162], [-8.034, 2.742, 10.095], [-1.326, 2.583, 10.213], [-1.588, 0.595, 10.34], [-7.805, 0.697, 12.042], [-3.204, 3.749, 11.919], [-4.975, 0.649, 12.076], [-9.246, 3.219, 12.254], [-1.397, 1.001, 12.654], [-6.214, 3.358, 13.025], [-1.493, 3.72, 14.196], [-6.233, 1.1, 14.477], [-4.08, 4.728, 14.427], [-8.972, 1.987, 14.565], [-3.687, 2.108, 13.966], [-8.451, 4.57, 14.409], [-1.63, 0.83, 15.824], [-6.345, 3.478, 16.098], [-7.802, 0.776, 16.53], [-3.1, 3.146, 16.334], [-9.64, 3.405, 16.952], [-4.632, 0.88, 16.968], [0.008, 1.065, 18.458], [-4.706, 3.667, 18.468], [-7.471, 4.483, 18.617], [-2.5, 2.168, 18.753], [-6.843, 1.936, 18.64], [-2.235, 4.762, 18.264], [-0.173, 3.395, 20.124], [-4.663, 0.906, 20.131], [-6.075, 3.571, 20.647], [-1.515, 0.516, 20.604], [-7.913, 0.751, 20.944], [-3.158, 3.468, 21.4]]}}], "notes_on_the_results": {"notes": ["in its cell the two crystals have mixed, so the interface isn't abrupt: the barrier there is that of the mixed layer found, and not of the contact's own crystal and face, and the interface energy includes the heat of that reaction, as far as this thin cell and short search let it go", "the search could add or remove atoms at the chemical potentials given, as if from a reservoir, and the interface energy includes what that gained; had the two crystals been their only source, with pure elements left over, the same cells would give 1.76 J/m², or less if those elements reacted in turn"]}, "run_times": ["structure search with the learned potential PET-MAD (138 atoms): 952 s on 16 vCPUs (AMD EPYC).", "r²SCAN relaxation in our DFT code (138 atoms): 320 s on 16 vCPUs (Intel Xeon).", "r²SCAN single point in our DFT code (138 atoms): 983 s on 16 vCPUs (Intel Xeon)."]}